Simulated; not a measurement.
{"series": "Al0.67Sc0.33N with n Y on cation sites, in a cell of 48 formula units, as a film at +2% strain", "what_changes": "the number n", "about": "These values are gathered from the members' own records, and the series may have further members that aren't given here. A pair of members is compared in the methods that have both. The methods disagree on it if two put it in opposite orders, each by more than any stated margin, and it's otherwise too close to tell if one is within that margin. Signs are counted likewise. A percentage is null where the mean size is within the margin. Agreement between methods doesn't show that they're right.", "quantities": [{"quantity": "the wurtzite phase's gap, in eV", "methods_and_checks": ["DFT, from structures that the learned potential PET-MAD proposed. Each semilocal functional has its own relaxations, and any other method is a single point on those of r²SCAN+rVV10. A film is a bulk cell, strained from its own composition's stress-free wurtzite phase. The gap counts a defect's level. The nearest checks against measurements follow. The HSE06 gap, against AlScN, AlBN, AlYN and ZnMgO films: 12% off on 13 values (mark 10%); the changes are 39% off; 7 of 8 go the right way. This missed our marks."], "members": [{"member": "n = 0 (Al32Sc16N48)", "r²SCAN+rVV10": 3.17, "r²SCAN": 3.24, "PBEsol": 2.63, "LDA": 2.52, "HSE06": 4.03}, {"member": "n = 4 (Al28Sc16Y4N48)", "r²SCAN+rVV10": 3.1, "r²SCAN": 3.18, "PBEsol": 2.51, "LDA": 2.4, "HSE06": 3.92}, {"member": "n = 8 (Al24Sc16Y8N48)", "r²SCAN+rVV10": 2.6, "r²SCAN": 2.72, "PBEsol": 1.98, "LDA": 1.83, "HSE06": 3.38}], "agreement": {"margin": 0.03, "all methods": {"on_each_member's_sign": {"agree": 3, "disagree": 0}, "on_each_pair's_order": {"agree": 3, "disagree": 0}}, "r²SCAN against r²SCAN+rVV10": {"on_each_member's_sign": {"agree": 3, "disagree": 0}, "on_each_pair's_order": {"agree": 3, "disagree": 0}, "mean_difference": 0.09, "mean_absolute_difference_as_percent_of_the_mean_size": 3.0, "mean_absolute_difference_in_changes_between_members_as_percent_of_their_mean_size": 8.8}, "PBEsol against r²SCAN+rVV10": {"on_each_member's_sign": {"agree": 3, "disagree": 0}, "on_each_pair's_order": {"agree": 3, "disagree": 0}, "mean_difference": -0.583, "mean_absolute_difference_as_percent_of_the_mean_size": 19.7, "mean_absolute_difference_in_changes_between_members_as_percent_of_their_mean_size": 14.0}, "LDA against r²SCAN+rVV10": {"on_each_member's_sign": {"agree": 3, "disagree": 0}, "on_each_pair's_order": {"agree": 3, "disagree": 0}, "mean_difference": -0.707, "mean_absolute_difference_as_percent_of_the_mean_size": 23.9, "mean_absolute_difference_in_changes_between_members_as_percent_of_their_mean_size": 21.1}, "HSE06 against r²SCAN+rVV10": {"on_each_member's_sign": {"agree": 3, "disagree": 0}, "on_each_pair's_order": {"agree": 3, "disagree": 0}, "mean_difference": 0.82, "mean_absolute_difference_as_percent_of_the_mean_size": 27.7, "mean_absolute_difference_in_changes_between_members_as_percent_of_their_mean_size": 14.0}}}, {"quantity": "the barrier to uniform reversal by the layered hexagonal structure, in meV per formula unit", "methods_and_checks": ["DFT, from structures that the learned potential PET-MAD proposed. Each semilocal functional has its own relaxations, and any other method is a single point on those of r²SCAN+rVV10. A film is a bulk cell, strained from its own composition's stress-free wurtzite phase. A barrier is its top over the starting state, so it leaves out the larger climb from any lower structure on the way. Barriers have no measured values. The nearest checks against measurements follow, for r²SCAN+rVV10. The steepest slope of a uniform reversal's energy against its polarisation, in stress-free cells, against alloy films' coercive fields: 4.0 times as large on 9 values (mark 50%). This missed our marks. In clamped AlScN it's 6 times. Films switch by nuclei and moving walls. That slope's relative changes, against those of coercive fields: the changes are 39% off; 12 of 14 go the right way. This met our marks."], "members": [{"member": "n = 0 (Al32Sc16N48)", "r²SCAN+rVV10": 112.3, "r²SCAN": 124.1, "PBEsol": 76.2, "LDA": 66.2, "HSE06": 112.1}, {"member": "n = 4 (Al28Sc16Y4N48)", "r²SCAN+rVV10": 117.7, "r²SCAN": 128.3, "PBEsol": 81.8, "LDA": 75.2, "HSE06": 115.9}, {"member": "n = 8 (Al24Sc16Y8N48)", "r²SCAN+rVV10": 95.3, "r²SCAN": 106.3, "PBEsol": 61.7, "LDA": 55.3, "HSE06": 93.0}], "agreement": {"margin": 2.0, "all methods": {"on_each_member's_sign": {"agree": 3, "disagree": 0}, "on_each_pair's_order": {"agree": 3, "disagree": 0}}, "r²SCAN against r²SCAN+rVV10": {"on_each_member's_sign": {"agree": 3, "disagree": 0}, "on_each_pair's_order": {"agree": 3, "disagree": 0}, "mean_difference": 11.1, "mean_absolute_difference_as_percent_of_the_mean_size": 10.3, "mean_absolute_difference_in_changes_between_members_as_percent_of_their_mean_size": 5.4}, "PBEsol against r²SCAN+rVV10": {"on_each_member's_sign": {"agree": 3, "disagree": 0}, "on_each_pair's_order": {"agree": 3, "disagree": 0}, "mean_difference": -35.2, "mean_absolute_difference_as_percent_of_the_mean_size": 32.5, "mean_absolute_difference_in_changes_between_members_as_percent_of_their_mean_size": 11.2}, "LDA against r²SCAN+rVV10": {"on_each_member's_sign": {"agree": 3, "disagree": 0}, "on_each_pair's_order": {"agree": 3, "disagree": 0}, "mean_difference": -42.9, "mean_absolute_difference_as_percent_of_the_mean_size": 39.5, "mean_absolute_difference_in_changes_between_members_as_percent_of_their_mean_size": 27.2}, "HSE06 against r²SCAN+rVV10": {"on_each_member's_sign": {"agree": 3, "disagree": 0}, "on_each_pair's_order": {"agree": 3, "disagree": 0}, "mean_difference": -1.43, "mean_absolute_difference_as_percent_of_the_mean_size": 1.3, "mean_absolute_difference_in_changes_between_members_as_percent_of_their_mean_size": 9.4}}}, {"quantity": "the barrier on the lowest free path found, in meV per formula unit", "methods_and_checks": ["DFT, from structures that the learned potential PET-MAD proposed. Each semilocal functional has its own relaxations, and any other method is a single point on those of r²SCAN+rVV10. A film is a bulk cell, strained from its own composition's stress-free wurtzite phase. A barrier is its top over the starting state, so it leaves out the larger climb from any lower structure on the way. On a free path the rows of atoms needn't reverse in step, so its barrier depends on the cell's size. The main method is r²SCAN+rVV10. The other methods have only the saddle that is highest in the main one. Barriers have no measured values. The nearest checks against measurements follow, for r²SCAN+rVV10. The steepest slope of a uniform reversal's energy against its polarisation, in stress-free cells, against alloy films' coercive fields: 4.0 times as large on 9 values (mark 50%). This missed our marks. In clamped AlScN it's 6 times. Films switch by nuclei and moving walls. That slope's relative changes, against those of coercive fields: the changes are 39% off; 12 of 14 go the right way. This met our marks."], "members": [{"member": "n = 0 (Al32Sc16N48)", "r²SCAN+rVV10": 53.6, "r²SCAN": 52.6, "PBEsol": 48.8, "LDA": 48.2, "HSE06": 50.8}, {"member": "n = 4 (Al28Sc16Y4N48)", "r²SCAN+rVV10": 42.7, "r²SCAN": 43.1, "PBEsol": 36.4, "LDA": 35.7, "HSE06": 41.1}, {"member": "n = 8 (Al24Sc16Y8N48)", "r²SCAN+rVV10": 30.0, "r²SCAN": 30.6, "PBEsol": 24.9, "LDA": 24.0, "HSE06": 28.9}], "agreement": {"margin": 2.0, "all methods": {"on_each_member's_sign": {"agree": 3, "disagree": 0}, "on_each_pair's_order": {"agree": 3, "disagree": 0}}, "r²SCAN against r²SCAN+rVV10": {"on_each_member's_sign": {"agree": 3, "disagree": 0}, "on_each_pair's_order": {"agree": 3, "disagree": 0}, "mean_difference": 0.0, "mean_absolute_difference_as_percent_of_the_mean_size": 1.6, "mean_absolute_difference_in_changes_between_members_as_percent_of_their_mean_size": 6.8}, "PBEsol against r²SCAN+rVV10": {"on_each_member's_sign": {"agree": 3, "disagree": 0}, "on_each_pair's_order": {"agree": 3, "disagree": 0}, "mean_difference": -5.4, "mean_absolute_difference_as_percent_of_the_mean_size": 12.8, "mean_absolute_difference_in_changes_between_members_as_percent_of_their_mean_size": 6.4}, "LDA against r²SCAN+rVV10": {"on_each_member's_sign": {"agree": 3, "disagree": 0}, "on_each_pair's_order": {"agree": 3, "disagree": 0}, "mean_difference": -6.13, "mean_absolute_difference_as_percent_of_the_mean_size": 14.6, "mean_absolute_difference_in_changes_between_members_as_percent_of_their_mean_size": 6.8}, "HSE06 against r²SCAN+rVV10": {"on_each_member's_sign": {"agree": 3, "disagree": 0}, "on_each_pair's_order": {"agree": 3, "disagree": 0}, "mean_difference": -1.83, "mean_absolute_difference_as_percent_of_the_mean_size": 4.4, "mean_absolute_difference_in_changes_between_members_as_percent_of_their_mean_size": 7.2}}}, {"quantity": "the polarisation that reverses by the layered hexagonal structure, in μC/cm²", "methods_and_checks": ["DFT, from structures that the learned potential PET-MAD proposed. Each semilocal functional has its own relaxations, and any other method is a single point on those of r²SCAN+rVV10. A film is a bulk cell, strained from its own composition's stress-free wurtzite phase. The nearest checks against measurements follow, for r²SCAN+rVV10. The polarisation, against the remanent one of AlScN, AlBN, AlYN, AlGdN, GaScN and ZnMgO films: 7% off on 15 values (mark 10%); the changes are 37% off; 6 of 6 go the right way. This met our marks."], "members": [{"member": "n = 0 (Al32Sc16N48)", "r²SCAN+rVV10": 95.1, "r²SCAN": 96.8, "PBEsol": 91.0, "LDA": 89.6}, {"member": "n = 4 (Al28Sc16Y4N48)", "r²SCAN+rVV10": 86.0, "r²SCAN": 87.8, "PBEsol": 81.3, "LDA": 79.9}, {"member": "n = 8 (Al24Sc16Y8N48)", "r²SCAN+rVV10": 72.8, "r²SCAN": 75.6, "PBEsol": 66.2, "LDA": 63.4}], "agreement": {"margin": 0.3, "all methods": {"on_each_member's_sign": {"agree": 3, "disagree": 0}, "on_each_pair's_order": {"agree": 3, "disagree": 0}}, "r²SCAN against r²SCAN+rVV10": {"on_each_member's_sign": {"agree": 3, "disagree": 0}, "on_each_pair's_order": {"agree": 3, "disagree": 0}, "mean_difference": 2.1, "mean_absolute_difference_as_percent_of_the_mean_size": 2.5, "mean_absolute_difference_in_changes_between_members_as_percent_of_their_mean_size": 4.9}, "PBEsol against r²SCAN+rVV10": {"on_each_member's_sign": {"agree": 3, "disagree": 0}, "on_each_pair's_order": {"agree": 3, "disagree": 0}, "mean_difference": -5.13, "mean_absolute_difference_as_percent_of_the_mean_size": 6.1, "mean_absolute_difference_in_changes_between_members_as_percent_of_their_mean_size": 11.2}, "LDA against r²SCAN+rVV10": {"on_each_member's_sign": {"agree": 3, "disagree": 0}, "on_each_pair's_order": {"agree": 3, "disagree": 0}, "mean_difference": -7.0, "mean_absolute_difference_as_percent_of_the_mean_size": 8.3, "mean_absolute_difference_in_changes_between_members_as_percent_of_their_mean_size": 17.5}}}]}